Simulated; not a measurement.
{"formula": "Na3VCl6", "space_group": "C2", "property": "relaxed structure and formation energy", "method": {"name": "r²SCAN+U+rVV10 (U = 1 eV on V)", "program": "dft", "known_error": "On oxides and halides with a U in our tests, it missed measured formation enthalpies by 0.03 eV per atom and volumes by 2% on average. Its competing phases and elements may have used any of our builds. Put on one zero, their energies agreed within 0.13 meV per atom in nine of ten, but about one magnetic run in fifty ended in another state."}, "notes": ["A learned potential took the relaxation's first steps, and DFT finished it. No distortion of lower symmetry was looked for, except any that an order of spins or orbitals brings, so the crystal may be unstable against one.", "The hull is built from a list of measured and predicted phases of these elements, in the same method. Most of those were relaxed by a learned potential and then loosely by DFT, which in a few left the potential's cell as it was.", "The energies of the metals with a U, and of O₂, F₂ and Cl₂, each have a shift that is fitted to measured formation enthalpies.", "A label such as Na1 counts that element's sites, in the structure's order.", "The formation energy is relative to bcc Na, V's fitted energy and Cl₂'s fitted energy.", "In our tests on five chlorides and bromides, the gap in r²SCAN with a U was up to 1.5 eV too narrow.", "r²SCAN+U+rVV10 can choose the wrong magnetic order, or give one to a crystal that really has none."], "caution": "Some of these results are doubtful; see the notes after them.", "structure": {"cell": {"a": 6.736, "b": 11.388, "c": 6.604, "beta": 110.66}, "sites": [["Na", "2a", 0, 0, 0], ["Na", "2a", 0, 0.3279, 0], ["Na", "2b", 0, 0.8422, 0.5], ["V", "2a", 0, 0.6613, 0], ["Cl", "4c", 0.2232, 0.8103, 0.2266], ["Cl", "4c", 0.2131, 0.6633, 0.7753], ["Cl", "4c", 0.2281, 0.512, 0.2268]], "relaxed_in": "r²SCAN+U+rVV10 (U = 1 eV on V)", "before_relaxation": {"source": "a calculated one, made by putting other elements into a structure from the Materials Project or the Crystallography Open Database and relaxing it with the learned potential PET-OMat", "space_group": "C2", "cell": {"a": 6.876, "b": 11.602, "c": 6.898, "beta": 109.57}, "sites": [["Na", "2a", 0, 0, 0], ["Na", "2a", 0, 0.3297, 0], ["Na", "2b", 0, 0.8341, 0.5], ["V", "2a", 0, 0.6609, 0], ["Cl", "4c", 0.2113, 0.8081, 0.2182], ["Cl", "4c", 0.214, 0.6651, 0.7868], ["Cl", "4c", 0.2203, 0.5145, 0.2165]]}}, "values": {"formation_energy_eV_per_atom": -1.834, "energy_above_hull_meV_per_atom": 20, "band_gap_eV": 1.54, "gap_is_direct": false, "least_direct_gap_eV": 1.61, "density_g_per_cm3": 2.33, "volume_Å3_per_atom": 23.7, "magnetic_order": "ferromagnetic", "kind_of_order_is_decided_in_this_method": false, "net_moment_μB_per_formula_unit": 2.0, "dimensions_of_bonding": 3, "is_polar": true, "nearest_neighbours_Å": {"V–Cl": 2.4, "Na–Cl": 2.72}, "neighbours": {"Na1 and Na2": "6 Cl at 2.72 to 2.78 Å [NaCl₆ octahedron, angles 76 to 99°]", "Na3": "6 Cl (2 at 2.75, 2 at 2.77 and 2 at 2.83 Å) [NaCl₆ octahedron, angles 75 to 97°]", "V": "6 Cl (2 at 2.40, 2 at 2.41 and 2 at 2.42 Å) [VCl₆ octahedron]", "Cl1, Cl2 and Cl3": "1 V at 2.40 to 2.42 Å and 3 Na at 2.72 to 2.83 Å"}, "shortest_distances_of_other_pairs_Å": {"Na–Na": 3.73, "Na–V": 3.8}, "lowest_mixture_of_other_formulas": [{"formula": "NaCl", "space_group": "Fm-3m", "share_of_atoms": 0.6, "formation_energy_eV_per_atom": -2.091, "structure_is_from": "the Materials Project"}, {"formula": "VCl3", "space_group": "P-1", "share_of_atoms": 0.4, "formation_energy_eV_per_atom": -1.498, "structure_is_from": "the Materials Project"}], "energy_above_that_mixture_meV_per_atom": 20}, "notes_on_the_results": {"notes": ["Another state ties with parallel spins, which are shown by convention.", "The lowest orders that were compared lie within 1 meV per magnetic atom of each other, so in this method the crystal would order only below about 10 K, if at all, unless other pairs of spins couple more strongly.", "Through their 6 Cl, Na1 and Na2 each share edges with 5 Na and 3 V, and corners with 2 Na (Na–Cl–Na 165 to 166°). Through its 6 Cl, Na3 shares edges with 4 Na and 2 V, and corners with 4 Na (Na–Cl–Na 165 to 166°) and 2 V. Through its 6 Cl, V shares edges with 8 Na, and corners with 2 Na.", "Another structure of this formula, one built by analogy in space group P-31c, lies 13 meV per atom below the crystal. That structure has a formation energy of −1.847 eV per atom and 23.8 Å³ per atom, and is listed with 20 atoms in its primitive cell. On its own mesh of k-points, that structure's gap is 1.6 eV in r²SCAN+U+rVV10 (a full calculation may find another magnetic order, and a gap that differs by about 1 eV).", "The magnetic order is undecided, since the lowest states are too close to rank with confidence.", "The gap depends on the order: in r²SCAN+U+rVV10 and on the same k-points, another state, with opposed spins and no net moment, has a gap that is 0.16 eV wider.", "Occupations of the d shells' natural orbitals, out of 1 for each spin, with U = 1 eV on V: V, majority 0.99 × 2, 0.29, 0.28, 0.12 and minority 0.23 × 2, 0.08, 0.06 × 2.", "The electrons with a U may settle in several states, and this is the lowest that a search found in this cell.", "The band gap is indirect, from the zone-boundary point k = (0, 1, 0) to Γ. Both edges of the gap belong to the majority spin. The least direct gap within one spin lies at the zone-boundary point k = (0, 1, 0). Here k is in the reciprocal axes of the conventional cell."]}, "run_times": {"relaxation_and_ground_state": ["The learned potential PET-OMat, first guess at the structure, which DFT may not use (10 atoms): 8 s on 4 vCPUs (Intel Xeon).", "r²SCAN+U+rVV10 single point, 8 runs (10 atoms): from 10 s (36 k-points, light settings) to 20 s (48 k-points, spin-polarised, light settings) on 4 vCPUs (Intel Xeon), summing to 2.2 min.", "r²SCAN+U+rVV10 single point, 8 runs (spin-polarised): from 12 s (20 atoms, 20 k-points, light settings) to 36 s (20 atoms, 96 k-points) on 16 vCPUs (Intel Xeon), summing to 3.0 min.", "r²SCAN+U+rVV10 search for the lowest filling of the orbitals, 2 runs (10 atoms, 18 k-points, spin-polarised, light settings): 32 s to 1.7 min each on 4 vCPUs (Intel Xeon).", "r²SCAN+U+rVV10 relaxation (10 atoms, 32 k-points, spin-polarised, 6 steps): 35 s on 16 vCPUs (Intel Xeon).", "r²SCAN+U+rVV10 single point with band energies, 2 runs (10 atoms, 192 k-points, spin-polarised): 24 s (bands at 10 k-points) and 45 s (bands at 97 k-points) on 16 vCPUs (Intel Xeon).", "Together these used 95 vCPU-minutes."]}}